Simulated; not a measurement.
{"formula": "Lu5Sn3O", "space_group": "P6_3/mcm", "property": "optical response and colour of a metal", "method": {"name": "r²SCAN", "program": "dft", "known_error": "In our tests on 21 metals, its reflectance near 633 nm missed the measured one by 4 percentage points in the median, but by 19 to 28 in copper, TiN and AuAl₂, and in an earlier test by 38 in VN."}, "notes": ["The spectrum is that of independent particles, without local fields or spin–orbit coupling. The free electrons' damping isn't calculated, but taken as 0.1 eV. The transitions between bands are smeared by 0.1 eV, and their lifetimes, which would smooth peaks and dips, are left out.", "A reflectance is a flat surface's at normal incidence, and the colour is that of its mirror reflection in daylight. They and ε are means over polarisations. The film is free-standing and has that mean ε, and the sunlight is AM1.5G. The sphere is far smaller than the wavelength, and a value for a range is a mean over photon energy. The dip is the lowest clear local minimum from 390 to 750 nm, and its place is only rough.", "The lowest plasmon is taken as the first energy at which ε₁ rises through zero with an ε₂ under 2, or under 5 if that zero is sharp. The strongest peak of energy loss can lie far higher. Over 8 eV ε₁ often grazes zero, so the plasmon can be many eV wide, and another zero could have counted. Its energy hasn't been tested against measurement."], "caution": "The crystal's structure or ground state is in some doubt; see the notes after the results.", "values": {"unscreened_plasma_energy_of_free_electrons_eV": 2.0, "least_unscreened_plasma_energy_over_polarisations_eV": 1.86, "polarisation_of_plasmon_and_onset": "along c", "lowest_plasmon_eV": 14.65, "interband_onset_eV": null, "reflectance_percent": {"450 nm": 47, "550 nm": 46, "633 nm": 44, "650 nm": 43}, "permittivity_at_633_nm": {"ε1": 9.7, "ε2": 16}, "dip_in_reflectance": {"wavelength_nm": 690, "reflectance_percent": 42}, "interband_ε2": {"0.5 eV": 39, "0.75 eV": 21, "1 eV": 25, "1.25 eV": 19, "1.5 eV": 16, "2 eV": 16, "3 eV": 13, "5 eV": 8.8}, "colour_CIELAB": {"L*": 73, "a*": -1, "b*": -1, "C*": 1}, "sunlight_absorbed_by_an_opaque_piece_percent": 53, "daylight_through_a_10_nm_film_percent": 26, "width_of_hyperbolic_range_eV": 0.0, "absorption_of_a_small_sphere_in_water_um2_per_um3": {"400 to 700 nm": 14, "700 to 1350 nm": 6.0}, "mean_interband_ε2_from_800_to_2500_nm": 23}, "structure": {"cell": {"a": 8.658, "c": 6.198}, "sites": [["Lu", "4d", "1/3", "2/3", 0], ["Lu", "6g", 0.2245, 0, 0.25], ["Sn", "6g", 0.6023, 0, 0.25], ["O", "2b", 0, 0, 0]], "relaxed_in": "r²SCAN", "starting_structure": "a guess, made by putting other elements into a known structure and scaling its cell"}, "ground_state": {"method": "r²SCAN", "program": "dft", "energy_above_hull_meV_per_atom": 26, "magnetic_order": "none"}, "notes_on_the_results": {"notes": ["The free electrons' plasma energy is 2.00 eV (1.9 across c and 2.2 along c). The plasmon is given for light polarised along c, where the crystal conducts best. That polarisation's ε₁ first rises through zero at 0.40 eV, but with an ε₂ of 15 that is too damped to count as a plasmon. The lowest zero that is sharp, or has little loss, is the plasmon at 14.65 eV.", "Up to 8 eV, the mean ε₂ of the transitions between bands has a local peak of 17 at 2.2 eV. For light polarised along c, the ε₂ of the transitions between bands is already over 1 at 0.3 eV, the lowest energy that is looked at, so no onset is given. A clear window, in which it stays under 1 just above the plasmon, is looked for only where the plasmon lies under 5 eV.", "At 633 nm, depending on the polarisation, it reflects 43% across c and 47% along c, a contrast of 5 points by the unrounded values.", "The absorption of a small sphere of it in water has no strong, clear peak between 0.5 and 5 eV, but rises to 47 μm² per μm³ by 5 eV. The sphere's plasmon needs ε₁ near −3.5 and a small ε₂.", "From 4.47 eV to 5.31 eV, ε₁ is negative for one polarisation and positive for another, and that is the widest of several such stretches. But to count as hyperbolic it has to be larger in size than ε₂ in both, and no such range is 0.05 eV wide. Within that stretch it comes nearest at 4.88 eV, where ε is 2.6 + 8.2i across c and −2.0 + 8.9i along c.", "The remaining notes are on the crystal's structure and ground state.", "The crystal lies 26 meV per atom above another structure of this formula, one built by analogy with a form of Ce₅Pb₃O, in space group I4/mcm."]}, "run_times": {"this_property": ["r²SCAN single point with independent-particle optics (18 atoms, 175 k-points, 338 bands, k·p interpolation between the k-points): 9.1 min on 4 vCPUs (Intel Xeon)."]}}